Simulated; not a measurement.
{"formula": "Tl2Sr(TeO3)2", "space_group": "C2/m", "property": "relaxed structure and formation energy", "method": {"name": "r²SCAN+rVV10", "program": "our DFT code", "known_error": "On layered crystals in our tests, it missed measured formation enthalpies by 0.08 eV per atom and volumes by 1.9% on average. Its competing phases and elements may have used any of our builds. Put on one zero, their energies agreed within 0.13 meV per atom in nine of ten, but about one magnetic run in fifty ended in another state."}, "notes": ["The values with spin–orbit coupling rest on a further run, with no atom moved. All the others leave it out. In our tests on six compounds, our DFT code and VASP differed by 0.01 eV per atom on average in the coupling's effect on the formation energy.", "The hull is built from a list of measured and predicted phases of these elements, in the same method. Most of those were relaxed by a learned potential and then loosely by DFT, which in a few left the potential's cell as it was.", "Without spin–orbit coupling, which lowers free atoms of Tl, Pb, Bi and Po, the cohesive energy is too high.", "A label such as O1 counts that element's sites, in the structure's order.", "Our list of phases has no other structure of this formula, so none was compared.", "The gap in r²SCAN+rVV10 is typically 20 to 30% too narrow, by our tests."], "caution": "Some of these results are doubtful; see the notes after them.", "values": {"formation_energy_eV_per_atom": -1.466, "energy_above_hull_meV_per_atom": 76, "cohesive_energy_eV_per_atom": 4.08, "band_gap_eV": 1.86, "gap_is_direct": false, "least_direct_gap_eV": 2.34, "density_g_per_cm3": 6.45, "volume_Å3_per_atom": 19.85, "magnetic_order": "none", "formation_energy_with_spin_orbit_eV_per_atom": -1.428, "band_gap_with_spin_orbit_eV": 1.79, "least_direct_gap_with_spin_orbit_eV": 2.25, "dimensions_of_bonding": 2, "is_polar": false, "nearest_neighbours_Å": {"Te–O": 1.86, "Sr–O": 2.5, "Tl–O": 2.52}, "neighbours": {"Tl": "3 O (1 at 2.52 and 2 at 2.66 Å) [distorted TlO₃ trigonal pyramid]", "Sr": "6 O (4 at 2.50 and 2 at 2.53 Å) [SrO₆ octahedron, angles 83 to 97°]", "Te": "3 O (1 at 1.86 and 2 at 1.87 Å) [TeO₃ trigonal pyramid]", "O1": "1 Te at 1.86 Å, 1 Tl at 2.52 Å and 1 Sr at 2.53 Å", "O2": "1 Te at 1.87 Å, 1 Sr at 2.50 Å and 1 Tl at 2.66 Å"}, "shortest_distances_of_other_pairs_Å": {"Tl–Sr": 3.9, "Tl–Tl": 3.98}, "lowest_mixture_of_other_formulas": [{"formula": "Sr3Te4O11", "space_group": "P-1", "share_of_atoms": 0.545, "formation_energy_eV_per_atom": -2.019, "structure_is_from": "the Materials Project"}, {"formula": "Tl2TeO3", "space_group": "Pban", "share_of_atoms": 0.242, "formation_energy_eV_per_atom": -1.019, "structure_is_from": "the Materials Project"}, {"formula": "Tl6TeO6", "space_group": "R-3", "share_of_atoms": 0.197, "formation_energy_eV_per_atom": -0.957, "structure_is_by_analogy": true}, {"formula": "Tl2Te", "space_group": "C2/c", "share_of_atoms": 0.015, "formation_energy_eV_per_atom": -0.342, "structure_is_from": "the Materials Project"}], "energy_above_that_mixture_meV_per_atom": 76}, "structure": {"cell": {"a": 9.73, "b": 6.449, "c": 7.49, "beta": 111.69}, "sites": [["Tl", "4i", 0.216, 0, 0.6531], ["Sr", "2a", 0, 0, 0], ["Te", "4i", 0.4108, 0, 0.2487], ["O", "4i", 0.2619, 0, 0.0066], ["O", "8j", 0.035, 0.2822, 0.2417]], "relaxed_in": "r²SCAN+rVV10", "before_relaxation": {"source": "a calculated one from the Alexandria database", "space_group": "C2/m", "cell": {"a": 10.511, "b": 6.575, "c": 8.147, "beta": 105.09}, "sites": [["Tl", "4i", 0.2754, 0, 0.7675], ["Sr", "2a", 0, 0, 0], ["Te", "4i", 0.4021, 0, 0.262], ["O", "4i", 0.2517, 0, 0.0744], ["O", "8j", 0.0028, 0.2845, 0.209]]}}, "notes_on_the_results": {"notes": ["DFT reaches this structure both by itself and after a learned potential has taken the relaxation's first steps. No distortion of lower symmetry was looked for, except any that an order of spins or orbitals brings, so the crystal may be unstable against one.", "The crystal's relaxation moved far from the starting structure.", "Through its 3 O, Tl shares an edge with 1 Te, and corners with 3 Sr and 1 Te. Through its 6 O, Sr shares corners with 6 Tl and 6 Te. Through its 3 O, Te shares an edge with 1 Tl, and corners with 1 Tl and 3 Sr.", "The strongest bonds, judged by their lengths, form layers, and the shortest contact between those is Tl–O at 3.45 Å.", "The formation energy is relative to hcp Tl, fcc Sr (ferromagnetic in r²SCAN+rVV10, unlike the real metal; the moments lower that metal by about 8 meV per Sr atom), trigonal Te and O₂ molecules.", "No moments survive from a start with parallel spins.", "The band gap is indirect, from the zone-boundary point k = (1, 0, 0) to the zone-boundary point k = (1, 0, −0.5). The least direct gap lies at a point near k = (1, 0, −0.13). Here k is in the reciprocal axes of the conventional cell."]}, "run_times": {"relaxation_and_ground_state": ["The learned potential PET-MAD, first guess at the structure, which DFT may not use (11 atoms): 17 s on 4 vCPUs (AMD EPYC).", "Our DFT code, r²SCAN+rVV10 single point, 3 runs (11 atoms): from 8 s (30 k-points) to 18 s (36 k-points, spin-polarised) on 4 vCPUs (Intel Xeon), summing to 43 s.", "Our DFT code, r²SCAN+rVV10 relaxation, 3 runs (11 atoms): from 7 s (48 k-points, 2 steps) to 20 s (36 k-points, 13 steps) on 16 vCPUs (Intel Xeon), summing to 37 s.", "Our DFT code, r²SCAN+rVV10 relaxation, 3 runs (11 atoms): from 12 s (30 k-points, 2 steps) to 26 s (24 k-points, 11 steps) on 4 vCPUs (Intel Xeon), summing to 51 s.", "Our DFT code, r²SCAN+rVV10 single point with band energies, 2 runs (11 atoms, 48 k-points): 8 s (bands at 107 k-points) and 9 s (bands at 53 k-points) on 16 vCPUs (Intel Xeon).", "Our DFT code, r²SCAN+rVV10 single point with band energies (11 atoms, 48 k-points, bands at 11 k-points): 11 s on 4 vCPUs (Intel Xeon).", "Our DFT code, r²SCAN+rVV10+SOC single point with band energies (11 atoms, 30 k-points, bands at 13 k-points): 12 s on 16 vCPUs (Intel Xeon).", "Together these used 26 vCPU-minutes."]}}